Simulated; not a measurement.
{"formula": "NaW6CCl18", "space_group": "P1", "property": "orbital make-up of the electronic states", "method": {"name": "r²SCAN+U+rVV10 (U = 3 eV on W), with Löwdin's projections of the states", "program": "our DFT code", "known_error": "In our tests on eleven compounds of Cr to Ni, VASP's U, which acts on other orbitals than our DFT code's, gave the d states 1 to 9 points more of the valence edge, in one made the lowest empty state another band's, and moved the d states' centre up by up to 0.4 eV and the anion's p down by up to 0.6 in the five where those were compared, while another choice of orbitals often changes a share by 10 to 60% of itself."}, "notes": ["Our DFT code projects the states on free atoms' orbitals, made orthogonal by Löwdin's method, and our own script averages over energy, so counts and shares are approximate.", "A shell's centre is the mean energy of the middle 80% of its filled states, over all its element's atoms, and its marks are the means around their 10% and 90% points. Its count includes its share of the bonds, so a formally empty shell has one too.", "Energies are from the valence-band top, and states are counted down to −17 eV. A shell may have gaps between its marks, so its centre is a mean and needn't be a level. Weight in a distant band can pull a mark far out, and the centre too.", "The U lowers the filled states of the shell that it acts on and raises the empty ones, so these figures depend on its size.", "The shares of the highest filled and the lowest empty state are means over any states that are degenerate with them. Those within 0.3 eV can differ, since a flatter band nearby can outweigh that state.", "The rest of the states lies in shells that aren't named, such as most elements' outer s, or in no orbital, as between the atoms. Most metals' empty p shells aren't projected on, so their neighbours' counts and shares take in part of that weight.", "These states are calculated without spin–orbit coupling, which would split W 5d.", "The remaining notes are on the crystal's structure and ground state.", "The magnetic orders were compared without spin–orbit coupling, which is strong on W, and can change which is lowest.", "r²SCAN+U+rVV10 can choose the wrong magnetic order, or give one to a crystal that really has none.", "With a U, an order of the d orbitals can distort a crystal far more than it really does."], "caution": "The crystal's structure or ground state is in some doubt; see the notes after the results.", "structure": {"cell": {"a": 9.098, "b": 9.11, "c": 17.438, "alpha": 89.58, "beta": 89.14, "gamma": 60.15}, "sites": [["Na", "1a", 0, 0, 0], ["Na", "1a", 0.0039, 0.9919, 0.5001], ["W", "1a", 0.1602, 0.2991, 0.8311], ["W", "1a", 0.1642, 0.2909, 0.6645], ["W", "1a", 0.2971, 0.5319, 0.6662], ["W", "1a", 0.2984, 0.5369, 0.833], ["W", "1a", 0.4591, 0.8336, 0.1638], ["W", "1a", 0.4617, 0.8353, 0.3305], ["W", "1a", 0.5377, 0.152, 0.6658], ["W", "1a", 0.5401, 0.1655, 0.8317], ["W", "1a", 0.6928, 0.4606, 0.1663], ["W", "1a", 0.7074, 0.4559, 0.3323], ["W", "1a", 0.8328, 0.7015, 0.1661], ["W", "1a", 0.8375, 0.6977, 0.3327], ["C", "1a", 0.3417, 0.3224, 0.7487], ["C", "1a", 0.6668, 0.6554, 0.2486], ["Cl", "1a", 0.039, 0.7377, 0.4034], ["Cl", "1a", 0.0385, 0.7387, 0.095], ["Cl", "1a", 0.071, 0.7347, 0.7491], ["Cl", "1a", 0.0729, 0.5124, 0.2473], ["Cl", "1a", 0.0944, 0.5268, 0.9207], ["Cl", "1a", 0.1029, 0.5208, 0.5762], ["Cl", "1a", 0.1885, 0.0667, 0.7503], ["Cl", "1a", 0.2198, 0.0408, 0.4013], ["Cl", "1a", 0.2208, 0.04, 0.0922], ["Cl", "1a", 0.2589, 0.7787, 0.904], ["Cl", "1a", 0.2585, 0.8075, 0.2495], ["Cl", "1a", 0.2627, 0.7723, 0.5948], ["Cl", "1a", 0.3712, 0.1026, 0.9188], ["Cl", "1a", 0.3762, 0.0885, 0.5773], ["Cl", "1a", 0.4103, 0.0709, 0.2467], ["Cl", "1a", 0.469, 0.6226, 0.0772], ["Cl", "1a", 0.4749, 0.6231, 0.4189], ["Cl", "1a", 0.4856, 0.5849, 0.7469], ["Cl", "1a", 0.5145, 0.4065, 0.2534], ["Cl", "1a", 0.5271, 0.3728, 0.9205], ["Cl", "1a", 0.5287, 0.3619, 0.5784], ["Cl", "1a", 0.5898, 0.9223, 0.7527], ["Cl", "1a", 0.6235, 0.8997, 0.4198], ["Cl", "1a", 0.6288, 0.8962, 0.0752], ["Cl", "1a", 0.7272, 0.221, 0.0964], ["Cl", "1a", 0.7404, 0.1844, 0.745], ["Cl", "1a", 0.7454, 0.2151, 0.4034], ["Cl", "1a", 0.7781, 0.9454, 0.5955], ["Cl", "1a", 0.7803, 0.9652, 0.9016], ["Cl", "1a", 0.8088, 0.9267, 0.2485], ["Cl", "1a", 0.8945, 0.4712, 0.0791], ["Cl", "1a", 0.901, 0.4681, 0.421], ["Cl", "1a", 0.9265, 0.2572, 0.2462], ["Cl", "1a", 0.9255, 0.4806, 0.748], ["Cl", "1a", 0.9531, 0.2639, 0.9028], ["Cl", "1a", 0.9596, 0.2557, 0.5934]], "relaxed_in": "r²SCAN+U+rVV10 (U = 3 eV on W)", "starting_structure": "a calculated one from the Materials Project"}, "values": {"filled_shells": {"W 5d": {"electrons_per_atom": 4.5, "centre_eV": null, "lower_mark_eV": null, "upper_mark_eV": -0.5}, "C 2p": {"electrons_per_atom": 3.4, "centre_eV": -4.08, "lower_mark_eV": -6.3, "upper_mark_eV": -1.5}, "Cl 3p": {"electrons_per_atom": 5.3, "centre_eV": -3.1, "lower_mark_eV": -5.2, "upper_mark_eV": -1.1}}, "shares_within_0.3_eV_of_the_valence_band_top_percent": {"W 5d": 50, "Cl 3p": 45, "C 2p": 3, "the rest": 2}, "shares_within_0.3_eV_of_the_conduction_band_bottom_percent": {"W 5d": 68, "Cl 3p": 20, "C 2p": 9, "the rest": 3}, "shares_of_the_highest_filled_state_percent": {"W 5d": 52, "Cl 3p": 39, "C 2p": 7, "the rest": 2}, "shares_of_the_lowest_empty_state_percent": {"W 5d": 62, "Cl 3p": 20, "C 2p": 15, "the rest": 3}, "other_spins_edge_below_the_valence_band_top_eV": 0.17, "other_spins_edge_above_the_conduction_band_bottom_eV": 0.0, "top_and_bottom_have_opposite_spins": true}, "ground_state": {"method": "r²SCAN+U+rVV10", "program": "our DFT code", "energy_above_hull_meV_per_atom": 172, "magnetic_order": "ferrimagnetic"}, "notes_on_the_results": {"notes": ["Part of W 5d lies far down, among the s bands, which pull its lower mark down to −8.5 eV, and can pull its centre too, which comes out at −3.46 eV, so neither is given as a value.", "The remaining notes are on the crystal's structure and ground state.", "The crystal's relaxation began in space group P6_3/m with 52 atoms in the primitive cell, and didn't keep that symmetry.", "The lowest calculated mixture of competing phases rests on the fitted energy of W, with which that metal's compounds are usually off by 0.1 eV for each of its atoms, and seldom by over 0.3. Alloys and other metal-rich compounds of W are left out in r²SCAN+U+rVV10, and one of them might lower the mixture.", "The electrons with a U may settle in several states, and this is the lowest that a search found in this cell.", "A U works against bonds between atoms of Mo or W, and favours moments in their place. In this crystal, atoms of Mo or W have moments, and their polyhedra share edges or faces. Not all such neighbours really bond. But if these do, their moments, their couplings and the gap may be false, and a form with shorter bonds may be more stable.", "The gap in r²SCAN+U+rVV10 may be too narrow, but a U on Mo or W can also open a gap in a crystal that is really a metal."]}, "run_times": {"this_property": ["Our DFT code, r²SCAN+U+rVV10 single point with density of states (52 atoms, 48 k-points, 196-point k-mesh for the density of states, spin-polarised): 44 min on 16 vCPUs (AMD EPYC)."]}}